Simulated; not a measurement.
{"material": "amorphous Ho₂Mg₂O₅ on monolayer MoSe₂", "family": "amorphous insulators on monolayer channels", "design": {"channel": "MoSe2", "host": "Mg", "guest": "Ho", "share": 0.5, "nitrogen": 0}, "what": "one periodic stack of amorphous Ho₂Mg₂O₅ and monolayer MoSe₂, with two interfaces", "formula": "Ho30Mg30Mo12H8O79Se24", "method": "A stack is periodic, with one perfect trigonal prismatic sheet of 12 formula units between the two faces of a film of the insulator. The film was melted and quenched alone by the learned potential PET-MAD, with every mass set to 25 u, and four hydrogens on each face, which extra anions balance (two H₂O in an oxide). Restraints kept it within 21 Å, the anions apart, and each hydrogen on an anion near its face. That potential, with D3's dispersion, laid the sheet on the film and set the stack's height. Then r²SCAN+rVV10 relaxed its atoms for up to about eight steps at Γ, and r²SCAN at one other k-point lined up the sheet and the film's middle by the potentials at their atoms. The insulator's edges are medians over 6 cells of the glass alone, which PET-MAD quenched and r²SCAN relaxed. They are from PBE0 with 1/ε∞ of exact exchange, in one snapshot of PET-MAD's zero-point and 300 K vibrations. The sheet is cut from the 2H crystal, as r²SCAN+rVV10 relaxes that. Its edges are the free sheet's in HSE06, each moved as spin–orbit coupling moves r²SCAN's. The code is our DFT code, but for the crystal, the spin–orbit shifts and the glass's ε∞, which are VASP's.", "check_against_measurements": {"summary": "This method failed its check, against 20 barriers for holes by photoemission on MoS₂ and WS₂ of one or more layers. A change of insulator was 1.31 eV off (root mean square), where 0.5 was allowed and predicting no change gives 1.28. The values were 1.0 eV off, and the worst, one each of TiO₂ and ZnO, 2.5 eV. Three changes of channel on silica were 0.95 eV off, against 0.57. Six conduction edges by internal photoemission were from 0.4 eV too low to 1.4 eV too high. These figures are from before hydrogen was tethered to the anions in the melt. The channel's gap, which the barrier for electrons subtracts, is unchecked, as are the density, the permittivity and the bonds.", "properties": {}}, "known_limit": "Where our DFT code holds a lanthanide's 4f shell in the core, it uses pslibrary's PAW files with an added f projector. That projector was set by agreement with VASP, so a repeat in VASP isn't wholly independent.", "caveats": ["The barriers rest on the dipoles of the film's faces, which the potential and the assumed amount of hydrogen set, and the standard errors leave that out. The potential feels no long-range field, and nothing keeps a film unpolarised. So a stack's barriers are for the film's middle, between faces whose own can differ by 2 eV. An insulator that is grown on a sheet may meet it quite differently, and its screening of the sheet's gap isn't included.", "A stack has a gap if r²SCAN gives it over 0.3 eV at its one k-point. The others are averaged in, and the mean is unsound if they are the majority.", "The learned potential treated Ho as Y. DFT has Ho with its 4f shell in the core, so the edges leave out any 4f levels.", "By our own rule, a cell is partly crystallised if its cations' strongest Bragg peak is over half a perfect crystal's. Glassy ones have 0.15 to 0.4 of it, and some lie between.", "The hybrid's gaps of these glasses can miss those of real films by about 2 eV either way. Silica's is 9.9 eV against a measured 8.9 (Afanas'ev and Stesmans, 2000).", "The quick quench leaves defects in some films, such as molecules of water, or silicon with under four anions."], "this_stack": {"electron_barrier_ev": 3.15, "hole_barrier_ev": 0.783, "r2scan_gap_at_one_k_point_ev": 1.196}, "mean_of_all_stacks": {"electron_barrier_ev": 3.032, "hole_barrier_ev": 0.902, "percent_with_a_gap": 100.0}, "partly_crystallised": false, "strongest_bragg_peak_of_the_cations": 0.176, "closest_pair_across_without_hydrogen": {"atoms": "Se–O", "angstrom": 3.0}, "hydrogens_on_no_anion": 0, "oxygens_with_two_or_more_hydrogens": 0, "quench_ps": 15.0, "structure_from_learned_potential": {"lattice_angstrom": [[11.46, 0.0, 0.0], [-5.73, 9.924, 0.0], [0.0, 0.0, 24.976]], "sites_fractional": [["Mo", 0.1551, 0.6616, 0.0552], ["Se", 0.8222, 0.3298, 0.9877], ["Se", 0.8214, 0.3293, 0.1206], ["Mo", 0.322, 0.9944, 0.0541], ["Se", 0.9899, 0.6628, 0.9885], ["Se", 0.9888, 0.6605, 0.1217], ["Mo", 0.1564, 0.1612, 0.0548], ["Se", 0.8229, 0.8274, 0.9904], ["Se", 0.823, 0.827, 0.1223], ["Mo", 0.3187, 0.4917, 0.0566], ["Se", 0.9872, 0.16, 0.9891], ["Se", 0.9913, 0.1646, 0.1206], ["Mo", 0.4874, 0.8273, 0.0557], ["Se", 0.1546, 0.4943, 0.9893], ["Se", 0.1521, 0.494, 0.1216], ["Mo", 0.4886, 0.3294, 0.0543], ["Se", 0.1548, 0.9936, 0.9883], ["Se", 0.1569, 0.9957, 0.1209], ["Mo", 0.6561, 0.6601, 0.0566], ["Se", 0.3209, 0.3288, 0.9886], ["Se", 0.3217, 0.3261, 0.1219], ["Mo", 0.8224, 0.9944, 0.0561], ["Se", 0.4872, 0.6576, 0.9921], ["Se", 0.4869, 0.6603, 0.1225], ["Mo", 0.6563, 0.1647, 0.0544], ["Se", 0.3229, 0.8268, 0.9884], ["Se", 0.3216, 0.8291, 0.1214], ["Mo", 0.8226, 0.4958, 0.0546], ["Se", 0.4889, 0.1625, 0.9877], ["Se", 0.4885, 0.163, 0.1192], ["Mo", 0.9903, 0.8276, 0.0557], ["Se", 0.6557, 0.4965, 0.9886], ["Se", 0.655, 0.4928, 0.1217], ["Mo", 0.9871, 0.329, 0.0546], ["Se", 0.6563, 0.9963, 0.99], ["Se", 0.6532, 0.9959, 0.1204], ["Ho", 0.0191, 0.782, 0.3311], ["Ho", 0.0127, 0.7497, 0.6759], ["O", 0.5866, 0.1636, 0.4289], ["O", 0.7628, 0.0596, 0.7105], ["O", 0.1082, 0.9368, 0.6242], ["O", 0.4241, 0.4448, 0.3003], ["O", 0.8945, 0.916, 0.5121], ["Mg", 0.8464, 0.4086, 0.6866], ["O", 0.4983, 0.8756, 0.2933], ["O", 0.9473, 0.948, 0.3101], ["Mg", 0.8196, 0.8339, 0.2542], ["O", 0.6139, 0.3468, 0.8451], ["O", 0.623, 0.3616, 0.2719], ["O", 0.5567, 0.4404, 0.6097], ["O", 0.4963, 0.6235, 0.6742], ["Mg", 0.8871, 0.3193, 0.5104], ["Mg", 0.0067, 0.1123, 0.2661], ["O", 0.3644, 0.4868, 0.7874], ["O", 0.1806, 0.7262, 0.2959], ["Mg", 0.29, 0.9425, 0.6231], ["Mg", 0.1301, 0.5597, 0.6104], ["O", 0.2928, 0.7701, 0.5986], ["O", 0.1916, 0.7103, 0.7158], ["Ho", 0.7153, 0.9526, 0.5004], ["Ho", 0.6529, 0.54, 0.3074], ["O", 0.0528, 0.711, 0.518], ["O", 0.8573, 0.588, 0.7258], ["O", 0.8187, 0.678, 0.6158], ["O", 0.7307, 0.5857, 0.4959], ["O", 0.0804, 0.2489, 0.324], ["O", 0.6408, 0.7101, 0.2725], ["O", 0.0662, 0.7037, 0.4067], ["Ho", 0.6634, 0.578, 0.6811], ["O", 0.8719, 0.6889, 0.2597], ["Mg", 0.0947, 0.5431, 0.2676], ["Ho", 0.8571, 0.7801, 0.7831], ["O", 0.8311, 0.3742, 0.7756], ["O", 0.8964, 0.4029, 0.4399], ["Ho", 0.2444, 0.4647, 0.5071], ["Mg", 0.7482, 0.4905, 0.7914], ["O", 0.4545, 0.797, 0.7678], ["Ho", 0.3706, 0.4226, 0.3907], ["O", 0.2093, 0.7775, 0.8396], ["Mg", 0.8956, 0.0061, 0.7068], ["O", 0.459, 0.55, 0.4628], ["O", 0.5999, 0.4776, 0.3907], ["O", 0.95, 0.3106, 0.6808], ["O", 0.6477, 0.5962, 0.788], ["O", 0.2099, 0.9613, 0.3359], ["Ho", 0.0244, 0.1398, 0.475], ["Ho", 0.8025, 0.1411, 0.6294], ["Mg", 0.1158, 0.1174, 0.8104], ["Mg", 0.105, 0.2814, 0.6716], ["O", 0.6552, 0.8251, 0.4226], ["O", 0.2221, 0.4781, 0.6505], ["O", 0.679, 0.2436, 0.65], ["Mg", 0.3805, 0.4434, 0.6316], ["O", 0.4114, 0.5495, 0.5656], ["Ho", 0.3674, 0.0682, 0.4011], ["Mg", 0.315, 0.1442, 0.5137], ["O", 0.8279, 0.0054, 0.2283], ["Mg", 0.5377, 0.499, 0.5277], ["Ho", 0.8745, 0.8832, 0.5992], ["Mg", 0.6746, 0.2214, 0.8167], ["O", 0.8563, 0.1504, 0.5356], ["Mg", 0.1351, 0.0964, 0.3464], ["O", 0.7472, 0.3536, 0.5365], ["O", 0.8565, 0.8248, 0.6974], ["O", 0.9311, 0.4225, 0.3035], ["O", 0.0384, 0.0148, 0.4148], ["O", 0.8338, 0.0906, 0.422], ["Mg", 0.2051, 0.4266, 0.8369], ["O", 0.3761, 0.6206, 0.3678], ["Ho", 0.609, 0.0222, 0.3774], ["Mg", 0.6392, 0.9779, 0.769], ["O", 0.9083, 0.6466, 0.8349], ["O", 0.4819, 0.0914, 0.3273], ["Ho", 0.2478, 0.7102, 0.3777], ["Ho", 0.035, 0.6028, 0.7813], ["O", 0.3624, 0.0391, 0.2269], ["Ho", 0.4365, 0.6598, 0.2834], ["O", 0.4021, 0.8837, 0.4164], ["Ho", 0.3053, 0.5944, 0.724], ["Ho", 0.3045, 0.8431, 0.5099], ["Mg", 0.0515, 0.5735, 0.4676], ["O", 0.1526, 0.3387, 0.4362], ["O", 0.25, 0.6416, 0.4647], ["O", 0.2326, 0.9763, 0.4725], ["O", 0.0578, 0.2341, 0.8437], ["O", 0.9749, 0.0935, 0.6332], ["O", 0.4883, 0.3097, 0.5028], ["Mg", 0.1508, 0.1241, 0.6038], ["Mg", 0.6668, 0.0152, 0.2599], ["O", 0.2638, 0.2545, 0.6571], ["Mg", 0.3461, 0.9225, 0.2868], ["Mg", 0.7455, 0.2905, 0.2792], ["O", 0.6461, 0.8229, 0.8912], ["Mg", 0.8478, 0.9239, 0.3838], ["O", 0.0624, 0.4649, 0.5383], ["O", 0.2925, 0.1575, 0.7866], ["O", 0.0872, 0.845, 0.7644], ["Ho", 0.5342, 0.6956, 0.8198], ["O", 0.5817, 0.3693, 0.7277], ["O", 0.0601, 0.1457, 0.7385], ["Mg", 0.2343, 0.3555, 0.2732], ["O", 0.4961, 0.8292, 0.5152], ["O", 0.1911, 0.2085, 0.5339], ["Ho", 0.4061, 0.2142, 0.2835], ["O", 0.1188, 0.4707, 0.7795], ["O", 0.7679, 0.1238, 0.8277], ["O", 0.2397, 0.5167, 0.2487], ["Mg", 0.4594, 0.7201, 0.4439], ["Ho", 0.4542, 0.3609, 0.79], ["O", 0.7415, 0.8833, 0.7968], ["O", 0.6739, 0.1601, 0.2189], ["Ho", 0.6748, 0.374, 0.4498], ["O", 0.6945, 0.9057, 0.5949], ["Mg", 0.231, 0.1162, 0.7111], ["Ho", 0.562, 0.263, 0.5819], ["Mg", 0.5427, 0.1833, 0.7083], ["O", 0.3528, 0.039, 0.6907], ["O", 0.325, 0.2201, 0.3696], ["O", 0.9678, 0.5571, 0.6342], ["Ho", 0.842, 0.0109, 0.8684], ["O", 0.3871, 0.0595, 0.5644], ["O", 0.99, 0.9452, 0.8477], ["O", 0.537, 0.0812, 0.7724], ["Ho", 0.3237, 0.9059, 0.7616], ["Ho", 0.9393, 0.2563, 0.7701], ["O", 0.765, 0.1437, 0.3194], ["Ho", 0.0041, 0.8292, 0.4597], ["O", 0.3363, 0.5949, 0.8746], ["O", 0.2017, 0.1762, 0.2551], ["Ho", 0.4792, 0.7462, 0.5992], ["Mg", 0.6737, 0.6515, 0.4317], ["Ho", 0.8668, 0.5691, 0.5592], ["Ho", 0.9413, 0.2891, 0.3689], ["O", 0.8473, 0.7456, 0.389], ["Mg", 0.0683, 0.827, 0.8503], ["H", 0.8795, 0.6433, 0.2288], ["H", 0.286, 0.0225, 0.2055], ["H", 0.8269, 0.0248, 0.1908], ["H", 0.5885, 0.1464, 0.2065], ["H", 0.334, 0.6138, 0.9119], ["H", 0.6288, 0.3759, 0.8819], ["H", 0.6028, 0.8003, 0.9256], ["H", 0.2548, 0.7435, 0.8618]]}, "structure_after_r2scan": {"lattice_angstrom": [[11.46, 0.0, 0.0], [-5.73, 9.924, 0.0], [0.0, 0.0, 24.976]], "sites_fractional": [["Mo", 0.1588, 0.6651, 0.0558], ["Se", 0.8245, 0.3323, 0.9884], ["Se", 0.8252, 0.3331, 0.1225], ["Mo", 0.3257, 0.9983, 0.0557], ["Se", 0.9929, 0.6657, 0.9889], ["Se", 0.992, 0.6644, 0.1224], ["Mo", 0.1595, 0.1648, 0.0555], ["Se", 0.8252, 0.8308, 0.9897], ["Se", 0.826, 0.8298, 0.1228], ["Mo", 0.3222, 0.4957, 0.0572], ["Se", 0.9908, 0.1636, 0.9892], ["Se", 0.9943, 0.1675, 0.1218], ["Mo", 0.491, 0.8307, 0.0563], ["Se", 0.1574, 0.4975, 0.9896], ["Se", 0.1555, 0.4975, 0.123], ["Mo", 0.4912, 0.3325, 0.0556], ["Se", 0.1592, 0.9979, 0.9888], ["Se", 0.1593, 0.9987, 0.1223], ["Mo", 0.6586, 0.6641, 0.0566], ["Se", 0.3244, 0.3322, 0.9891], ["Se", 0.3244, 0.3299, 0.1234], ["Mo", 0.8253, 0.9973, 0.0564], ["Se", 0.4895, 0.6608, 0.992], ["Se", 0.4906, 0.6636, 0.1237], ["Mo", 0.6593, 0.1676, 0.0559], ["Se", 0.3259, 0.8313, 0.9891], ["Se", 0.3249, 0.8319, 0.1229], ["Mo", 0.8253, 0.4984, 0.0553], ["Se", 0.492, 0.1659, 0.989], ["Se", 0.4919, 0.1664, 0.1218], ["Mo", 0.9928, 0.8318, 0.0558], ["Se", 0.6582, 0.4989, 0.9891], ["Se", 0.6586, 0.4972, 0.1228], ["Mo", 0.9902, 0.332, 0.0553], ["Se", 0.6595, 0.0008, 0.9906], ["Se", 0.657, 0.9986, 0.1219], ["Ho", 0.0243, 0.783, 0.3336], ["Ho", 0.0064, 0.7487, 0.6745], ["O", 0.5923, 0.1652, 0.4302], ["O", 0.7588, 0.0562, 0.7087], ["O", 0.1007, 0.9306, 0.6208], ["O", 0.4299, 0.4446, 0.3013], ["O", 0.8924, 0.9141, 0.5123], ["Mg", 0.8409, 0.4044, 0.6843], ["O", 0.5017, 0.8748, 0.2924], ["O", 0.9582, 0.9476, 0.3117], ["Mg", 0.8232, 0.8315, 0.2588], ["O", 0.6093, 0.3435, 0.8429], ["O", 0.6297, 0.3621, 0.2736], ["O", 0.5527, 0.4354, 0.6086], ["O", 0.4928, 0.6205, 0.6731], ["Mg", 0.8852, 0.3179, 0.5099], ["Mg", 0.0205, 0.1095, 0.2662], ["O", 0.3616, 0.4881, 0.7857], ["O", 0.1839, 0.7271, 0.2972], ["Mg", 0.2848, 0.9399, 0.6219], ["Mg", 0.1261, 0.5574, 0.6093], ["O", 0.2926, 0.7683, 0.5971], ["O", 0.1877, 0.7078, 0.7141], ["Ho", 0.7148, 0.9495, 0.5017], ["Ho", 0.6542, 0.5388, 0.3091], ["O", 0.0506, 0.7084, 0.5182], ["O", 0.8505, 0.5893, 0.7248], ["O", 0.8141, 0.6757, 0.6157], ["O", 0.7268, 0.5816, 0.4964], ["O", 0.0913, 0.2468, 0.3239], ["O", 0.643, 0.7088, 0.2746], ["O", 0.0694, 0.7059, 0.4075], ["Ho", 0.6566, 0.5724, 0.6785], ["O", 0.873, 0.6847, 0.2642], ["Mg", 0.104, 0.5442, 0.2699], ["Ho", 0.8505, 0.7756, 0.7804], ["O", 0.8277, 0.3739, 0.7727], ["O", 0.896, 0.4, 0.4386], ["Ho", 0.2429, 0.4652, 0.5049], ["Mg", 0.7448, 0.4896, 0.7902], ["O", 0.4482, 0.7934, 0.7667], ["Ho", 0.3718, 0.4217, 0.3904], ["O", 0.2049, 0.777, 0.8367], ["Mg", 0.8939, 0.0064, 0.7055], ["O", 0.4555, 0.5471, 0.4619], ["O", 0.6015, 0.4787, 0.3912], ["O", 0.9443, 0.3069, 0.6792], ["O", 0.6428, 0.5944, 0.7887], ["O", 0.2155, 0.9608, 0.34], ["Ho", 0.0212, 0.1398, 0.4781], ["Ho", 0.7972, 0.1374, 0.6285], ["Mg", 0.1119, 0.1209, 0.8107], ["Mg", 0.1004, 0.2805, 0.6699], ["O", 0.657, 0.8256, 0.4235], ["O", 0.2183, 0.4766, 0.6501], ["O", 0.6726, 0.2384, 0.6484], ["Mg", 0.3751, 0.4403, 0.6305], ["O", 0.4073, 0.547, 0.5643], ["Ho", 0.376, 0.0697, 0.403], ["Mg", 0.3134, 0.141, 0.5135], ["O", 0.8351, 0.0031, 0.2306], ["Mg", 0.5327, 0.4941, 0.5267], ["Ho", 0.8708, 0.8804, 0.599], ["Mg", 0.6694, 0.219, 0.8122], ["O", 0.8533, 0.148, 0.5355], ["Mg", 0.1402, 0.0959, 0.3525], ["O", 0.7476, 0.3559, 0.5357], ["O", 0.8562, 0.8258, 0.696], ["O", 0.9417, 0.4189, 0.305], ["O", 0.0408, 0.0179, 0.4186], ["O", 0.8354, 0.0904, 0.4228], ["Mg", 0.2013, 0.4271, 0.8346], ["O", 0.3711, 0.6162, 0.3671], ["Ho", 0.6177, 0.0264, 0.3808], ["Mg", 0.6328, 0.9744, 0.766], ["O", 0.9055, 0.6451, 0.8329], ["O", 0.4887, 0.093, 0.3288], ["Ho", 0.2514, 0.7148, 0.3791], ["Ho", 0.029, 0.6014, 0.7777], ["O", 0.3622, 0.0424, 0.2288], ["Ho", 0.44, 0.6612, 0.2852], ["O", 0.4088, 0.8856, 0.4164], ["Ho", 0.3006, 0.5928, 0.7228], ["Ho", 0.3042, 0.8398, 0.5102], ["Mg", 0.0498, 0.5722, 0.467], ["O", 0.1482, 0.3343, 0.4355], ["O", 0.2501, 0.6421, 0.4643], ["O", 0.2355, 0.9729, 0.4721], ["O", 0.0513, 0.2355, 0.8436], ["O", 0.9702, 0.0908, 0.6321], ["O", 0.4874, 0.3055, 0.5008], ["Mg", 0.1469, 0.1202, 0.6035], ["Mg", 0.6735, 0.0161, 0.2628], ["O", 0.2585, 0.2518, 0.6566], ["Mg", 0.3517, 0.9245, 0.2882], ["Mg", 0.7534, 0.2912, 0.282], ["O", 0.6344, 0.8279, 0.8901], ["Mg", 0.8516, 0.9255, 0.3864], ["O", 0.0623, 0.4621, 0.537], ["O", 0.2895, 0.163, 0.7873], ["O", 0.0819, 0.8414, 0.7616], ["Ho", 0.5293, 0.6943, 0.818], ["O", 0.5743, 0.3676, 0.7262], ["O", 0.055, 0.1473, 0.7385], ["Mg", 0.2424, 0.3565, 0.2716], ["O", 0.4953, 0.827, 0.5154], ["O", 0.1901, 0.2056, 0.5339], ["Ho", 0.415, 0.2172, 0.287], ["O", 0.1142, 0.4702, 0.7775], ["O", 0.7643, 0.1228, 0.8243], ["O", 0.2482, 0.5188, 0.2464], ["Mg", 0.4609, 0.7206, 0.4438], ["Ho", 0.4532, 0.3643, 0.7894], ["O", 0.7344, 0.878, 0.7957], ["O", 0.681, 0.1607, 0.2198], ["Ho", 0.6764, 0.3753, 0.4503], ["O", 0.6915, 0.9017, 0.5938], ["Mg", 0.227, 0.1179, 0.7123], ["Ho", 0.5618, 0.2618, 0.5798], ["Mg", 0.5333, 0.1805, 0.7059], ["O", 0.3419, 0.0344, 0.6904], ["O", 0.3328, 0.2207, 0.3702], ["O", 0.9638, 0.5562, 0.6335], ["Ho", 0.8325, 0.0056, 0.8638], ["O", 0.388, 0.0587, 0.5645], ["O", 0.9832, 0.9433, 0.8447], ["O", 0.5301, 0.077, 0.7694], ["Ho", 0.3175, 0.9003, 0.759], ["Ho", 0.936, 0.2566, 0.7682], ["O", 0.7706, 0.1437, 0.3216], ["Ho", 0.0091, 0.8323, 0.4609], ["O", 0.3365, 0.5927, 0.8739], ["O", 0.2143, 0.1811, 0.2487], ["Ho", 0.4757, 0.7424, 0.5981], ["Mg", 0.6772, 0.6532, 0.4325], ["Ho", 0.8645, 0.5702, 0.5587], ["Ho", 0.9509, 0.2871, 0.3706], ["O", 0.8536, 0.7496, 0.3915], ["Mg", 0.0646, 0.8275, 0.8451], ["H", 0.8797, 0.6315, 0.2359], ["H", 0.2811, 0.0391, 0.2157], ["H", 0.829, 0.0197, 0.1932], ["H", 0.5933, 0.1489, 0.2118], ["H", 0.3325, 0.6175, 0.9103], ["H", 0.6293, 0.3755, 0.8792], ["H", 0.5795, 0.8146, 0.921], ["H", 0.2524, 0.7443, 0.8585]]}, "definitions": "The barrier for holes is the channel's valence edge less the insulator's, and that for electrons is the insulator's conduction edge less the channel's. By our own rule, the glass's valence edge passes over one filled level for every 20 anions, which in oxides usually puts it 0.2 to 0.7 eV under the highest, and with nitrogen can put it further. Its conduction edge passes over up to as many empty levels that are spread over fewer than ten atoms.", "run_times": ["r²SCAN and HSE06 on the channel in our DFT code, 2 runs (3 to 12 atoms): 10 to 58 s each on 16 vCPUs (AMD EPYC).", "melt, quench and vibrations of the glass with PET-MAD, 6 runs (108 atoms): 974 to 2,386 s each on 4 vCPUs (AMD EPYC, Intel Xeon).", "r²SCAN relaxation of the glass in our DFT code, 6 runs (108 atoms): 104 to 237 s each on 16 vCPUs (AMD EPYC).", "levels of the glass in our DFT code, once with HSE06 and twice with dielectric-dependent PBE0, 6 runs (108 atoms): 249 to 486 s each on 16 vCPUs (AMD EPYC, Intel Xeon).", "melt and quench of the film with PET-MAD, 16 runs (147 atoms): 894 to 2,949 s each on 4 vCPUs (AMD EPYC, Intel Xeon).", "relaxation of the sheet on the film with PET-MAD and D3, 16 runs (183 atoms): 288 to 731 s each on 4 vCPUs (AMD EPYC, Intel Xeon).", "r²SCAN+rVV10 relaxation of the stack in our DFT code, 16 runs (183 atoms): 102 to 398 s each on 16 vCPUs (AMD EPYC, Intel Xeon)."]}